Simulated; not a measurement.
{"formula": "Co6AgP4", "space_group": "P-6m2", "property": "altermagnetism and spin splitting", "method": {"name": "r²SCAN", "program": "dft", "known_error": "Its classing of a given order agreed with a second analysis for all 137 antiferromagnets in our tests, so it is as sure as the calculated order and structure."}, "notes": ["The remaining notes are on the crystal's structure and ground state.", "r²SCAN puts the magnetic metals Cr, Fe and Co too low in energy beside many of their compounds, so one that has been made can seem unstable, most of all where that element is among its competing phases.", "r²SCAN can give a metal moments that are too large, or that the real one lacks, and can choose the wrong order."], "values": {"is_altermagnet": false, "largest_spin_moment_within_a_sphere_μB": 0.56}, "structure": {"cell": {"a": 6.553, "c": 3.316}, "sites": [["Co", "3j", 0.5362, 0.4638, 0], ["Co", "3k", 0.1981, 0.8019, 0.5], ["Ag", "1a", 0, 0, 0], ["P", "1c", "1/3", "2/3", 0], ["P", "3k", 0.8131, 0.1869, 0.5]], "relaxed_in": "r²SCAN", "starting_structure": "a calculated one from the Open Quantum Materials Database"}, "ground_state": {"method": "r²SCAN", "program": "dft", "energy_above_hull_meV_per_atom": 56, "magnetic_order": "antiferromagnetic"}, "notes_on_the_results": {"notes": ["In the calculated order, spins are parallel out to 2.56 Å, and opposed in all of the Co1–Co1 pairs at 3.32 Å and in 2/3 at 3.99 Å. An element's sites are numbered as they come in the structure. The real crystal's pattern can be another.", "It isn't an altermagnet, since a translation takes one spin's atoms to the other's, which makes the two spins' bands the same at every k-point. None of the orders that were searched is one."]}}